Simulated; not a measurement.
{"formula": "Ba3MgTe2O9", "space_group": "P-3m1", "property": "plasma frequency and Fermi velocity", "method": {"name": "r²SCAN", "program": "The DFT code and BoltzTraP2 26.3.1", "known_error": "In our tests on 28 metals, its plasma frequencies missed the measured ones by 13% in the median and were mostly too high, most of all in the magnets Fe and FeSn, at 1.7 and 2.6 times the measured."}, "caution": "Some of these results are doubtful; see the notes after them.", "structure": {"cell": {"a": 5.878, "c": 7.197}, "sites": [["Ba", "1a", 0, 0, 0], ["Ba", "2d", "1/3", "2/3", 0.3327], ["Mg", "1b", 0, 0, 0.5], ["Te", "2d", "1/3", "2/3", 0.8192], ["O", "3e", 0.5, 0, 0], ["O", "6i", 0.1729, 0.8271, 0.6682]], "relaxed_in": "r²SCAN", "starting_structure": "a calculated one from the Alexandria database"}, "values": {"plasma_frequency_eV": null, "rms_fermi_velocity_1e5_m_per_s": null, "resistivity_times_mean_free_path_1e-16_ohm_m2": null}, "ground_state": {"method": "r²SCAN", "program": "dft", "energy_above_hull_meV_per_atom": 96, "magnetic_order": "none"}, "notes_on_the_results": {"notes": ["The sums over the Fermi surface are at 300 K, without spin–orbit coupling. The plasma frequency is Drude's, unscreened. All electrons are taken to have one mean free path λ, which isn't calculated. Correlations that make electrons heavier are left out. The figures below failed a check, so they are only a guide, and aren't given as values.", "The plasma frequency is 0.64 eV in the ab plane and 0.04 along c, with a root mean square of 0.52. The root-mean-square velocity is 5.41 × 10⁵ m/s. On their own k-mesh, these sums have 0.005 states per eV and atom at the Fermi level.", "The resistivity times λ is 660 × 10⁻¹⁶ Ω m² in the ab plane and over 100000 along c, with a harmonic mean of 988. A product of over 999 isn't given as a value, since it is only rough, and the k-mesh's noise can make it far too low.", "With under 0.02 states per eV and atom at the Fermi level the sums are unsure, since the k-meshes may miss or misjudge such small pockets of carriers.", "These figures aren't quite converged: between the two densest k-meshes that were used, the lowest, the middle and the highest plasma frequency differ by 0.00, 0.03 and 0.03 eV, and their root mean square by 4%.", "A plasma frequency under 0.2 eV may be mostly the k-mesh's noise.", "These figures fail our check of the slopes at some points, where the interpolated ones are about 14% too steep.", "The remaining notes are on the crystal's structure and ground state.", "The ground state's bands, in r²SCAN, touch or overlap only slightly, and that functional can close a real gap."]}, "run_times": {"this_property": ["r²SCAN single point with band energies, 27 runs (15 atoms, 288 k-points): from 9 s (bands at 55 k-points) to 62 s (bands at 1,461 k-points) on 16 vCPUs (AMD EPYC), summing to 13 min.", "BoltzTraP2, band interpolation and Boltzmann transport, 5 runs (15 atoms, 2 bands): from 3 s (55 irreducible k-points) to 35 s (2,206 irreducible k-points) on 4 vCPUs (AMD EPYC), summing to 49 s.", "BoltzTraP2, band interpolation and Boltzmann transport, 2 runs (15 atoms, 2 bands): 2.4 min (6,569 irreducible k-points) and 15 min (14,606 irreducible k-points) on 32 vCPUs.", "Together these used 13 vCPU-hours."]}}